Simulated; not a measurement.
{"formula": "Pt5Zn4Ga", "space_group": "P4/mmm", "property": "orbital make-up of the electronic states", "method": {"name": "r²SCAN, with Löwdin's projections of the states", "program": "our DFT code", "known_error": "In our tests on 61 crystals, our DFT code and VASP agreed within 0.05 eV on a centre and 1 point on a share nine times in ten, but another choice of orbitals often changes a share by 10 to 60% of itself, and typically moves a centre by 0.1 eV, or by 0.3 for an early metal's d and 0.7 for a metal's p."}, "notes": ["Our DFT code projects the states on free atoms' orbitals, made orthogonal by Löwdin's method, and our own script averages over energy, so counts and shares are approximate.", "A shell's centre is the mean energy of the middle 80% of its filled states, over all its element's atoms, and its marks are the means around their 10% and 90% points. Its count includes its share of the bonds, so a formally empty shell has one too.", "In our tests against measurement (in arXiv:1505.05245 and arXiv:2007.11150), r²SCAN put the d states of Zn and Cd 1.6 to 3.2 eV too high.", "Energies are from the Fermi level, and states are counted down to −12 eV, or −17 for Zn 3d, Ga 4s and Ga 4p. A shell may have gaps between its marks, so its centre is a mean and needn't be a level. Weight in a distant band can pull a mark far out, and the centre too.", "Densities of states are of both spins, and are converged to about 5%, except beside narrow peaks and in dips. Those at the Fermi level are averaged over about 0.1 eV, so beside a steep edge they take in its tail.", "These states are calculated without spin–orbit coupling, which would split Pt 5d."], "caution": "Some of these results are doubtful; see the notes after them.", "values": {"filled_shells": {"Pt 5d": {"electrons_per_atom": 9.2, "centre_eV": -3.67, "lower_mark_eV": -6.4, "upper_mark_eV": -1.8}, "Zn 3d": {"electrons_per_atom": 10.0, "centre_eV": -7.52, "lower_mark_eV": -8.0, "upper_mark_eV": -6.4}, "Ga 4s": {"electrons_per_atom": 1.0, "centre_eV": -8.53, "lower_mark_eV": -11.5, "upper_mark_eV": -3.2}, "Ga 4p": {"electrons_per_atom": 2.3, "centre_eV": -5.45, "lower_mark_eV": -9.7, "upper_mark_eV": -1.3}}, "states_at_the_fermi_level_per_eV_per_atom": 0.21, "mean_states_per_eV_per_atom_in_ranges_from_the_fermi_level": {"−1.5 to 0 eV": 0.28, "−0.3 to 0 eV": 0.21, "0 to 0.3 eV": 0.22, "0 to 1.5 eV": 0.29}, "shares_at_the_fermi_level_percent": {"Pt 5d": 41, "Ga 4p": 10, "Ga 4s": 1, "Zn 3d": 1, "the rest": 47}, "states_at_the_fermi_level_per_eV_per_atom_of_its_element": {"Pt 5d": 0.18, "Zn 3d": 0.008, "Ga 4s": 0.032, "Ga 4p": 0.21}}, "structure": {"cell": {"a": 2.844, "c": 17.642}, "sites": [["Pt", "1a", 0, 0, 0], ["Pt", "2g", 0, 0, 0.1986], ["Pt", "2g", 0, 0, 0.4017], ["Zn", "2h", 0.5, 0.5, 0.099], ["Zn", "2h", 0.5, 0.5, 0.2968], ["Ga", "1d", 0.5, 0.5, 0.5]], "relaxed_in": "r²SCAN", "starting_structure": "a calculated one from the Alexandria database"}, "ground_state": {"method": "r²SCAN", "program": "our DFT code", "energy_above_hull_meV_per_atom": 27, "magnetic_order": "none"}, "notes_on_the_results": {"notes": ["Within 1.5 eV of the Fermi level the density of states, per eV and atom and averaged over about 0.1 eV, is highest (0.51) at the lower end of that range. Within 1.5 eV of the Fermi level it is lowest (0.21) at −0.15 eV.", "The rest of the states lies in shells that aren't named, such as most elements' outer s, or in no orbital, as between the atoms. At the Fermi level it is so large that the named shells are a poor description. Most metals' empty p shells aren't projected on, so their neighbours' counts and shares take in part of that weight."]}, "run_times": {"this_property": ["Our DFT code, r²SCAN single point with density of states (10 atoms, 432 k-points, 2,116-point k-mesh for the density of states): 18 s on 16 vCPUs (AMD EPYC)."]}}